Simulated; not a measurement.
{"film": "amorphous Ga–Zn oxide (Ga:Zn = 2:1)", "defect": "an added O₂ molecule", "series": "O₂ molecules in amorphous Ga–Zn oxide (Ga:Zn = 2:1), from site to site", "method": "Plane-wave PAW DFT in our DFT code, at the one k-point (¼, ¼, ¼) and at the film's own fixed lattice. r²SCAN found the structures, with the middle of a smooth cutoff at 330 eV in the searches and then at 540 eV. HSE06, DD-PBE0 and HISS are single points at those structures, at 510 eV. DD-PBE0 has 1/ε∞ = 0.313 of exact exchange, by the film's calculated ε∞, and HISS is a double range-separated hybrid. An even number of electrons was relaxed without spin, and then tested for a lower magnetic state in r²SCAN, but not in the hybrids. \"HSE06, relaxed\" is no single point, but has each structure converged again in HSE06. At each charge DFT relaxed starting structures about the site. Where a first round of those gave a form of the wanted sort, with an even number of electrons, a learned potential proposed more. The lowest form of that sort was taken, which needn't be the lowest in the cell. Where hops were searched, it then settled, step by step, into any lower minimum that it reaches with its charge kept, either over less than 0.2 eV or, if that minimum is no hop away, by a way no higher than its lowest hop. The film wasn't annealed about it. The two added O stay bonded: as a molecule at 0, a superoxide at −1 and a peroxide at −2. Unlike other even forms, the molecule was relaxed with spin, as a triplet, and has to keep at least 1.4 of its spin of 2 on its own atoms. Two separate added O may lie lower, and so may the charge −4, as two oxide ions. The first starts lay within about 3.5 Å of the chosen O, and were followed wherever they relaxed to. No dispersion correction was added, which would lower a molecule's energy in the film. Its turning and rattling are treated as harmonic vibrations, which is crude in a wide void. A formation energy has the Fermi level at the same method's conduction edge, counts O from ½O₂ at rest, and has Kumagai and Oba's correction for a charge's images. A level (q/q′) is the Fermi level at which those charges' lowest forms tie. Unless they say otherwise, levels are counted from the same method's conduction edge in the perfect cell, with its atoms at rest, so a positive one is in the band. The valence edge is that cell's highest filled level, and a level under it means that the holes would rather be in the band. Two charges' forms may lie at different places, and what is calculated from both then includes the energy of that move. The edges are from a 2×2×2 mesh through Γ. Electrons that spread over more than a quarter of the atoms are the band's, and give no value. Atoms' charges and spins, lengths and harmonic wavenumbers are r²SCAN's, the last with all but the defect's own atoms held. A free energy adds the ideal gases, those atoms' modes and an O₂'s spin states, less the chosen O's three modes for each O of the film that those atoms include or replace, and no other change in the film's vibrations or edges. To see whether the glass itself had relaxed, each of r²SCAN's forms was undone and relaxed, which can miss a gain. A form one hop away wasn't, and may include one. It's the end of a hop that was recorded, and others may end lower. In, Ga and Zn count as bonded to O, F or N within 2.65, 2.35 and 2.5 Å, and to Cl within 0.35 more. Two anions are bonded within 2.1 Å, or 2.3 with Cl. A metal's count of O leaves out an added O₂. Its bond to O is broken or made if it passes that length by 0.15 Å on both sides. Coordinates are in Å from the middle of the defect's anions, or from the O that has most of a lone hole, as are a form's distances to the chosen site and to other forms. The film's change leaves out any atom that is added or taken out, with its bonds.", "film's_making": "The film is modelled by 8 cubic, periodic and stoichiometric cells of 168 atoms, with no surface and no hydrogen of their own. A learned potential cooled each from a melt, at 10 K/ps from 1,900 to 700 K, at no pressure. r²SCAN relaxed the cells to zero pressure, though a cube keeps a shear stress of about 1 GPa, and aged them: it put a vacancy (neutral, and +2) or a proton at each O, or a hydride beside each metal atom, relaxed, undid that and relaxed again, and kept any form that was over 0.04 eV lower with no O–O or metal–metal bond. A wider search can still find lower ones. A sputtered or ALD film isn't made so, and its structure may differ.", "known_errors": "At 30 sites of ten such defects in three compositions, r²SCAN's search was repeated with up to twice the starts and other random shakes. Of their 55 forms, 51 kept their energy within 0.05 eV. The other four differed by 0.3 to 0.5 eV (20 to 35% of r²SCAN's mean gap), two each way, so a search can miss a lower form. In cells four times as large, relaxed again in r²SCAN at the lower cutoff and with no new search, 55 formation energies moved by 0.13 eV, and 39 levels by 0.12 (root mean squares; both about 9% of that gap). Those of charged added O, of two holes and of two trapped electrons moved by up to 0.5. At the same structures, 16 r²SCAN levels differed in VASP by 0.04 eV, and 47 formation energies by 0.08 (root mean squares; 3 and 6% of that gap). From each method's conduction edge, 27 two-electron levels of added O, and of N, F or Cl in an O's place, lay on average 0.60 eV higher in r²SCAN than in the RPA with G₀W₀'s edge, and 0.42 higher in HSE06 (20 and 14% of G₀W₀'s gap). DD-PBE0's and HISS's differed from the RPA's by 2 and 4% of it (root mean squares).", "lab_check": "No energy or level of this defect in an amorphous film was compared with a measurement, so those and their trends with composition are unchecked. We found no sound measured energy of a peroxide of In, Ga or Zn. In crystals, the enthalpies of making Li₂O₂, SrO₂ and BaO₂ from their metals' oxides and O₂ were compared with measured ones, at 298 K and with r²SCAN's harmonic modes. HSE06's were too high by 0.29 eV for each added O (a root mean square; 49% of their size), which misses our bar of 0.2 eV, DD-PBE0's by 49%, HISS's by 41% and r²SCAN's by 27%. HSE06's changes between metals were off by 17% of the measured changes, within our bar of 50%. HSE06's gap of amorphous InGaZnO₄ is 21% under measured ones, and DD-PBE0's and HISS's are 8 to 9% over.", "cell": {"atoms": "Ga48 Zn24 O96", "side_Å": 12.77, "film's_density_g/cm³": 5.08}, "site": "cell 2, site 85, an O that was chosen beside its cell's widest void", "cell's_gap_eV": {"r²SCAN": 1.55, "HSE06": 2.74, "DD-PBE0": 4.08, "HISS": 3.7, "HSE06, relaxed": 2.79}, "calculated_static_permittivity_in_the_correction": 10.4, "charges": [{"charge": "0", "starting_structures": "28, of which 2 shared their charge with a band, or had another spin on the molecule", "it_is": "a triplet O₂ molecule", "bonds": ["O–O at 1.226 Å"], "its_anions": [{"atom": "O", "its_metals_(and_how_many_O_each_has)": "Zn at 2.34 Å (4 O), Zn at 2.48 Å (4 O)", "Bader_charge_e": -0.14, "spin": 0.81}, {"atom": "O", "its_metals_(and_how_many_O_each_has)": "Zn at 2.37 Å (3 O)", "Bader_charge_e": -0.08, "spin": 0.87}], "from_the_chosen_site_Å": 3.0, "film's_change": {"furthest_move": "Zn by 1.50 Å", "move_over_0.5_Å": "1 Zn and 3 O", "bonds_broken": "1 Zn–O", "bonds_made": "2 Ga–O and 1 Zn–O"}, "its_own_atoms'_wavenumbers_cm⁻¹": [1413, 234, 208, 171, 142, 102], "formation_energy_eV": {"r²SCAN": 0.53, "HSE06": 1.15, "DD-PBE0": 1.18, "HISS": 1.25, "HSE06, relaxed": 1.09}, "to_add_for_a_free_energy_eV": {"against": "0.2 bar of O₂", "100 °C": 0.64}}, {"charge": "−1", "starting_structures": "14", "it_is": "a superoxide ion", "bonds": ["O–O at 1.334 Å"], "its_anions": [{"atom": "O", "its_metals_(and_how_many_O_each_has)": "Zn at 2.06 Å (3 O)", "Bader_charge_e": -0.37, "spin": 0.49}, {"atom": "O", "its_metals_(and_how_many_O_each_has)": "Zn at 2.15 Å (4 O), Zn at 2.29 Å (4 O)", "Bader_charge_e": -0.44, "spin": 0.39}], "from_the_chosen_site_Å": 2.9, "film's_change": {"furthest_move": "Zn by 1.31 Å", "move_over_0.5_Å": "1 Zn and 3 O", "bonds_broken": "1 Zn–O", "bonds_made": "2 Ga–O and 1 Zn–O"}, "its_own_atoms'_wavenumbers_cm⁻¹": [1151, 353, 269, 227, 180, 156], "highest_filled_Kohn–Sham_level,_where_it's_over_the_valence_edge_and_lies_at_the_defect,_from_the_conduction_edge_eV": {"r²SCAN": -1.13, "HSE06": -2.49, "DD-PBE0": -3.89, "HSE06, relaxed": -2.32}, "formation_energy_eV": {"r²SCAN": -0.65, "HSE06": -0.46, "DD-PBE0": -1.02, "HISS": -0.87, "HSE06, relaxed": -0.49}, "of_which_the_images'_correction_in_r²SCAN_eV": 0.11, "to_add_for_a_free_energy_eV": {"against": "0.2 bar of O₂", "100 °C": 0.69}}, {"charge": "−2", "starting_structures": "40", "it_is": "a peroxide ion", "bonds": ["O–O at 1.486 Å"], "its_anions": [{"atom": "O", "its_metals_(and_how_many_O_each_has)": "Zn at 1.96 Å (4 O), Zn at 2.08 Å (4 O)", "Bader_charge_e": -0.71}, {"atom": "O", "its_metals_(and_how_many_O_each_has)": "Zn at 2.03 Å (3 O), Zn at 2.06 Å (4 O), Zn at 2.20 Å (4 O)", "Bader_charge_e": -0.71}], "from_the_chosen_site_Å": 3.3, "film's_change": {"furthest_move": "O by 1.14 Å", "move_over_0.5_Å": "4 O and 1 Zn", "bonds_broken": "1 Zn–O", "bonds_made": "2 Ga–O and 1 Zn–O"}, "its_own_atoms'_wavenumbers_cm⁻¹": [856, 452, 395, 383, 263, 189], "highest_filled_Kohn–Sham_level,_where_it's_over_the_valence_edge_and_lies_at_the_defect,_from_the_conduction_edge_eV": {"r²SCAN": -0.71, "HSE06": -1.94, "DD-PBE0": -3.29, "HISS": -2.92, "HSE06, relaxed": -1.83}, "formation_energy_eV": {"r²SCAN": -1.18, "HSE06": -1.21, "DD-PBE0": -2.32, "HISS": -2.03, "HSE06, relaxed": -1.28}, "of_which_the_images'_correction_in_r²SCAN_eV": 0.49, "to_add_for_a_free_energy_eV": {"against": "0.2 bar of O₂", "100 °C": 0.75}}], "between_the_charges'_forms_in_r²SCAN_Å": {"0 and −1": 0.1, "0 and −2": 0.6, "−1 and −2": 0.6}, "levels_from_the_conduction_edge_eV": {"(0/−2)": {"r²SCAN": -0.86, "HSE06": -1.18, "DD-PBE0": -1.75, "HISS": -1.64, "HSE06, relaxed": -1.18}, "(0/−1)": {"r²SCAN": -1.18, "HSE06": -1.61, "DD-PBE0": -2.2, "HISS": -2.12, "HSE06, relaxed": -1.58}, "(−1/−2)": {"r²SCAN": -0.54, "HSE06": -0.76, "DD-PBE0": -1.3, "HISS": -1.16, "HSE06, relaxed": -0.79}}, "correlation_energy_U,_the_second_electron's_level_less_the_first's_eV": {"r²SCAN": 0.64, "HSE06": 0.85, "DD-PBE0": 0.9, "HISS": 0.96, "HSE06, relaxed": 0.79}, "stablest_of_these_charges_at_the_conduction_edge,_before_any_hop": {"r²SCAN": "−2", "HSE06": "−2", "DD-PBE0": "−2", "HISS": "−2", "HSE06, relaxed": "−2"}, "those_methods_agree_on_it": true, "notes": ["At charge 0, the film doesn't go back once the defect is undone, but in r²SCAN stays 0.11 eV over where it began.", "At charge −1, the film doesn't go back once the defect is undone, but in r²SCAN stays 0.11 eV over where it began.", "At charge −2, the film doesn't go back once the defect is undone, but in r²SCAN stays 0.11 eV over where it began."], "note_on_the_runs": "A run of rough relaxations has up to four, with the time of all and the steps of the longest.", "run_times": ["rough r²SCAN relaxations of a search, in our DFT code, 7 runs (170 atoms): 439 to 1,370 s each on 8 vCPUs (AMD EPYC, Intel Xeon).", "rough r²SCAN relaxations of a search, in our DFT code, 31 runs (168 to 170 atoms): 57 to 1,341 s each on 4 vCPUs (AMD EPYC, Intel Xeon).", "relaxations with a learned potential, and not DFT, 2 runs (170 atoms): 5 to 7 s each on one shared H100.", "r²SCAN relaxation and single point, in our DFT code (170 atoms): 994 s on 16 vCPUs (AMD EPYC).", "single points in HSE06, DD-PBE0, HISS, with the search for lower states, in our DFT code, 3 runs (170 atoms): 63 to 226 s each on one H100.", "HSE06 relaxation and single point, in our DFT code, 3 runs (170 atoms): 22 to 82 s each on one H100.", "r²SCAN force constants by finite differences, in our DFT code, 4 runs (168 to 170 atoms): 215 to 1,187 s each on 8 vCPUs (AMD EPYC).", "r²SCAN relaxation and single point, in our DFT code, 6 runs (168 to 170 atoms): 152 to 1,053 s each on 8 vCPUs (AMD EPYC, Intel Xeon).", "the molecule O₂ in each method, in our DFT code (2 atoms): 43 s on one H200.", "single points in HSE06, DD-PBE0, HISS, with the search for lower states, in our DFT code (168 atoms): 1,977 s on 16 vCPUs (Intel Xeon).", "HSE06 relaxation and single point, in our DFT code (168 atoms): 327 s on 16 vCPUs (AMD EPYC).", "single points in r²SCAN, HSE06, DD-PBE0, HISS, with the search for lower states, in our DFT code (168 atoms): 2,506 s on 32 vCPUs (AMD EPYC).", "single points in HSE06, with the search for lower states, in our DFT code (168 atoms): 42 s on one H100."]}